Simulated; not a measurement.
{"formula": "Rb4KPd3F12", "space_group": "Im-3m", "property": "orbital make-up of the electronic states", "method": {"name": "r²SCAN, with Löwdin's projections of the states", "program": "our DFT code", "known_error": "In our tests on 61 crystals, our DFT code and VASP agreed within 0.05 eV on a centre and 1 point on a share nine times in ten, but another choice of orbitals often changes a share by 10 to 60% of itself, and typically moves a centre by 0.1 eV, or by 0.3 for an early metal's d and 0.7 for a metal's p."}, "notes": ["Our DFT code projects the states on free atoms' orbitals, made orthogonal by Löwdin's method, and our own script averages over energy, so counts and shares are approximate.", "A shell's centre is the mean energy of the middle 80% of its filled states, over all its element's atoms, and its marks are the means around their 10% and 90% points. Its count includes its share of the bonds, so a formally empty shell has one too.", "What a shell has below the lowest energy that is counted, as in the 2s bands of N, O and F, is left out, so its count can be short.", "Energies are from the Fermi level, and states are counted down to −12 eV, or −17 for Rb 4p and K 3p. A shell may have gaps between its marks, so its centre is a mean and needn't be a level. Weight in a distant band can pull a mark far out, and the centre too.", "Densities of states are of both spins, and are converged to about 5%, except beside narrow peaks and in dips. Those at the Fermi level are averaged over about 0.1 eV, so beside a steep edge they take in its tail.", "The empty d shells of Rb and K aren't projected on, though those of Ca, Sr and Ba are. So the other atoms' figures take in part of that weight, and can read up to about a fifth higher than they would beside one of those three.", "The rest of the states lies in shells that aren't named, such as most elements' outer s, or in no orbital, as between the atoms. Most metals' empty p shells aren't projected on, so their neighbours' counts and shares take in part of that weight.", "These states are calculated without spin–orbit coupling, which would split Rb 4p.", "The remaining notes are on the crystal's structure and ground state.", "Without a U, r²SCAN can turn an insulating oxide or halide with moments into a metal.", "r²SCAN can give a metal moments that are too large, or that the real one lacks, and can choose the wrong order."], "structure": {"cell": {"a": 8.754}, "sites": [["Rb", "8c", 0.25, 0.25, 0.25], ["K", "2a", 0, 0, 0], ["Pd", "6b", 0, 0.5, 0.5], ["F", "12d", 0.25, 0, 0.5], ["F", "12e", 0.2732, 0, 0]], "relaxed_in": "r²SCAN", "starting_structure": "a calculated one from the Alexandria database"}, "values": {"filled_shells": {"Rb 4p": {"electrons_per_atom": 6.0, "centre_eV": -9.94, "lower_mark_eV": -10.1, "upper_mark_eV": -9.8}, "K 3p": {"electrons_per_atom": 5.9, "centre_eV": -11.8, "lower_mark_eV": -11.8, "upper_mark_eV": -10.8}, "Pd 4d": {"electrons_per_atom": 8.2, "centre_eV": -2.61, "lower_mark_eV": -5.9, "upper_mark_eV": -1.0}, "F 2p": {"electrons_per_atom": 5.7, "centre_eV": -4.35, "lower_mark_eV": -5.9, "upper_mark_eV": -2.7}}, "states_at_the_fermi_level_per_eV_per_atom": 0.34, "mean_states_per_eV_per_atom_in_ranges_from_the_fermi_level": {"−1.5 to 0 eV": 0.44, "−0.3 to 0 eV": 0.27, "0 to 0.3 eV": 0.17, "0 to 1.5 eV": 0.14}, "shares_at_the_fermi_level_percent": {"Pd 4d": 60, "F 2p": 33, "the rest": 7}, "states_at_the_fermi_level_per_eV_per_atom_of_its_element": {"Pd 4d": 1.35, "F 2p": 0.18}}, "ground_state": {"method": "r²SCAN", "program": "our DFT code", "energy_above_hull_meV_per_atom": 35, "magnetic_order": "antiferromagnetic"}, "notes_on_the_results": {"notes": ["Within 1.5 eV of the Fermi level the density of states, per eV and atom and averaged over about 0.1 eV, is highest (2.05) at −1.30 eV. It stays above half of that from −1.48 to −1.18 eV. Unaveraged, it is under 0.002, as in a gap or a very light band, from about +0.28 to +0.78 eV.", "The remaining notes are on the crystal's structure and ground state.", "The ground state's Fermi level lies about 0.5 eV above a gap of about 0.4 eV, with 4 electrons between them for every 40 atoms, and about 0.3 eV below a gap of about 0.6 eV, with 2 holes between them for every 40 atoms."]}, "run_times": {"this_property": ["Our DFT code, r²SCAN single point with density of states (40 atoms, 4×4×4 k-mesh, 8×8×8 k-mesh for the density of states, spin-polarised): 76 s on 16 vCPUs (Intel Xeon)."]}}